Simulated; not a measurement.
{"subject": "Diffusion of Sn along the Σ13 (510)[001] symmetric tilt boundary of Mo (bcc)", "series": ["Solutes and the host's own atoms diffusing along the Σ13 (510)[001] symmetric tilt boundary of Mo (bcc), in which the moving element changes", "Diffusion of Sn along grain boundaries of Mo (bcc), in which the boundary changes", "Diffusion of Sn along the Σ13 (510)[001] symmetric tilt boundary of metals, in which the host changes"], "method": "Plane-wave PAW r²SCAN, at a cutoff of 450 eV, with no spin–orbit coupling, zero-point energy, tunnelling or entropy. The periodic cell has 126 sites and one defect, 9.3 Å from its images. Its size is fixed, as are the atoms at its second boundary, 13.2 Å away. The perfect crystal's cell has 128 sites, and meshes that are about as dense. A learned potential proposed the defect's forms and the hops between them, some of several atoms at once, within about 4.5 Å of the boundary. An optimiser of ours then relaxed on r²SCAN's forces the forms that might be lowest, and the forms and saddles of the lowest routes, aiming at 0.03 eV/Å, on 6 k-points and with a Gaussian smearing of 0.25 eV. Those runs had no spin. It passed by those of the host's hops that the potential, corrected by the case's DFT results, put about 0.3 eV or more under their route's top. Hops in which atoms pass from site to site in a ring round the cell were left out. Each relaxed hop was traced from end to end, in steps that move no atom by more than about 1 Å, so a short one may have no points but its ends and its top. No frequencies were calculated. Each energy is a single point on 30 k-points, with a search for lower electronic states, extrapolated from a smearing of 0.15 eV. There the program solves a few k-points and interpolates to the rest, and the search's trials take a coarser mesh. The other methods are such single points on r²SCAN's deciding structures, on 30 k-points, scaled to their own volume of Mo: PBEsol (300 eV, lengths × 0.9932) and RPBE (300 eV, lengths × 1.008). Lengths, charges and moments are r²SCAN's. A route is a chain of hops that carries Sn on without end, at least partly along the named direction, and its migration barrier is its highest point over that defect's lowest form. A guest and its vacancy or extra atom travel together, within about half the cell's width, so routes on which they part are left out. Each activation energy counts from the lowest state in its own cell, so where the boundary binds the mover it can have a higher one than the crystal and still carry more. An activation energy adds the cost of forming that defect from the lowest state of Sn in the same cell, with the host's atoms taken from or given to the perfect crystal.", "known_errors": "In random cases without a gap, a second search, twice as hard and on another potential, changed the easiest direction's value by 0.03 eV on average (2% of the mean value), and by over 0.1 eV in 4 of 32, and the other direction's by 0.02 eV on average (1% of the mean value), and by over 0.1 eV in 3 of 32. In tests, mostly of metals' grain boundaries, a new search in a cell of about twice the area changed the easiest direction's value by 0.15 eV on average (8% of the mean value), and by over 0.1 eV in 7 of 12, and the other direction's by 0.13 eV on average (6% of the mean value), and by over 0.1 eV in 3 of 11. One ordered boundary or interface at 0 K isn't a real one, which is more disordered and has many routes.", "lab_check": "This sort missed its lab check, of activation energies in metals. Differences between guests in one metal were off by 0.41 eV, or 148% of their measured size. Differences between metals' self-diffusion were off by 0.50 eV, or 54% of their measured size. Most guests' measurements are of the triple product, which includes segregation, and were compared with the route's top over the guest in the perfect crystal. The median of three of our higher-energy boundaries stood for a polycrystal. Each was taken in its easiest direction, though a real polycrystal needs the harder ones too.", "clean_boundary": {"method": "r²SCAN", "crystal": "bcc", "sigma": 13, "disorientation_deg": 22.62, "energy_J_m2": 1.951, "excess_volume_A": 0.21, "work_of_separation_J_m2": 4.9, "roomiest_hole_radius_A": 2.31, "roomiest_hole_radius_in_the_bulk_A": 1.76, "repeat_in_coincidence_cells": 1, "found_by": "A search of 3,068 trials on interatomic potentials, ranked by the learned PET-MAD, varied the grains' slide, the boundary's number of atoms and its repeat, at the crystal's composition. r²SCAN relaxed the lowest candidates, and this is the lowest of those that ended soundly, or the simplest that ties with it."}, "in_the_perfect_crystal": [{"defect": "Sn on a site", "searched": {"PET-MAD": {"starts": 5, "forms": 1}, "r²SCAN": {"forms": 1}}, "forms": [{"form": "A", "Sn": {"neighbours_A": {"Mo": [2.8, 2.8, 2.8, 2.8, 2.8, 2.8, 2.8, 2.8, 3.14, 3.14, 3.14, 3.14, 3.14, 3.14]}, "next_atom_beyond_those_A": 4.47, "Voronoi_volume_A3": 16.5, "from_the_nearest_Mo_site_A": 0.0, "Bader_charge_e": -0.22}, "over_the_lowest_form_eV": {"r²SCAN": 0.0}}], "lowest_form_over_the_lowest_state_of_Sn_here_eV": {"r²SCAN": 0.0, "PBEsol": 0.0, "RPBE": 0.0}}, {"defect": "Sn in place of Mo, with one Mo vacancy", "searched": {"PET-MAD": {"starts": 25, "forms": 6, "paths": 15}, "r²SCAN": {"forms": 2, "paths": 2}}, "forms": [{"form": "A", "Sn": {"neighbours_A": {"Mo": [2.75, 2.75, 2.75, 2.87, 2.87, 2.87, 3.0, 3.0, 3.0, 3.01, 3.29, 3.29, 3.3]}, "next_atom_beyond_those_A": 4.22, "Voronoi_volume_A3": 18.6, "from_the_nearest_Mo_site_A": 0.28, "Bader_charge_e": -0.2}, "emptiest_Mo_site_before_it_was_emptied": {"neighbours_A": {"Mo": [2.73, 2.73, 2.73, 2.73, 2.73, 2.73, 2.73, 2.73, 3.15, 3.15, 3.15, 3.15, 3.15, 3.15]}, "next_atom_beyond_those_A": 4.46, "Voronoi_volume_A3": 15.6}, "nearest_atom_to_that_site_now_A": 2.45, "Sn_to_that_A": 2.45, "over_the_lowest_form_eV": {"r²SCAN": 0.0}}, {"form": "B", "Sn": {"neighbours_A": {"Mo": [2.8, 2.8, 2.8, 2.8, 2.8, 2.8, 2.81, 2.81, 3.12, 3.12, 3.12, 3.13, 3.15, 3.15]}, "next_atom_beyond_those_A": 4.45, "Voronoi_volume_A3": 16.5, "from_the_nearest_Mo_site_A": 0.02, "Bader_charge_e": -0.22}, "emptiest_Mo_site_before_it_was_emptied": {"neighbours_A": {"Mo": [2.73, 2.73, 2.73, 2.73, 2.73, 2.73, 2.73, 2.73, 3.15, 3.15, 3.15, 3.15, 3.15, 3.15]}, "next_atom_beyond_those_A": 4.46, "Voronoi_volume_A3": 15.6}, "nearest_atom_to_that_site_now_A": 2.68, "Sn_to_that_A": 4.43, "over_the_lowest_form_eV": {"r²SCAN": 0.63}}], "lowest_form_over_the_lowest_state_of_Sn_here_eV": {"r²SCAN": 2.4, "PBEsol": 2.34, "RPBE": 2.13}, "main_hops": [{"hop": 1, "between_forms": ["A", "A"], "atoms_that_move_A": [["Sn", 2.18]], "Sn_at_the_top": {"neighbours_A": {"Mo": [2.72, 2.72, 2.72, 2.72, 2.72, 2.72]}, "next_atom_beyond_those_A": 3.41, "Voronoi_volume_A3": 20.2, "Bader_charge_e": -0.08}, "top_over_its_two_ends_eV": {"r²SCAN": [0.61, 0.61]}, "top_over_the_lowest_form_eV": {"r²SCAN": 0.61}}, {"hop": 2, "between_forms": ["A", "B"], "atoms_that_move_A": [["Mo", 2.67]], "Mo_at_the_top": {"neighbours_A": {"Mo": [2.63, 2.67, 2.67, 2.7, 2.7, 2.78, 3.18, 3.18], "Sn": [3.08]}, "next_atom_beyond_those_A": 3.58, "Voronoi_volume_A3": 19.2, "Bader_charge_e": 0.11}, "top_over_its_two_ends_eV": {"r²SCAN": [1.75, 1.12]}, "top_over_the_lowest_form_eV": {"r²SCAN": 1.75}}], "lowest_route_in_any_direction": {"hops_in_a_repeat": 7, "repeat_A": 2.74, "highest_hop": 2, "migration_barrier_eV": {"r²SCAN": 1.75, "PBEsol": 1.65, "RPBE": 1.58}}}, {"defect": "Sn as an interstitial, or on a site beside an interstitial Mo atom", "not_calculated": "The learned potential put this defect's forms, and any routes that it found, over 1 eV above another's."}], "at_the_boundary": [{"defect": "Sn on a site", "searched": {"PET-MAD": {"starts": 24, "forms": 8}, "r²SCAN": {"forms": 1}}, "forms": [{"form": "A", "Sn": {"height_A": 0.0, "neighbours_A": {"Mo": [2.98, 2.98, 2.99, 2.99, 3.03, 3.03, 3.03, 3.03, 3.14, 3.15, 3.17, 3.17, 3.28, 3.59, 3.59]}, "next_atom_beyond_those_A": 4.44, "Voronoi_volume_A3": 20.1, "from_the_nearest_Mo_site_A": 0.18, "Bader_charge_e": -0.19}, "over_the_lowest_form_eV": {"r²SCAN": 0.0}}], "lowest_form_over_the_lowest_state_of_Sn_here_eV": {"r²SCAN": 0.0, "PBEsol": 0.0, "RPBE": 0.0}}, {"defect": "Sn in place of Mo, with one Mo vacancy", "searched": {"PET-MAD": {"starts": 168, "forms": 148, "paths": 257}, "r²SCAN": {"forms": 20, "paths": 12, "further_tops_looked_at": 9}}, "forms": [{"form": "A", "Sn": {"height_A": 0.0, "neighbours_A": {"Mo": [2.79, 2.79, 2.79, 3.01, 3.01, 3.01, 3.01]}, "next_atom_beyond_those_A": 3.39, "Voronoi_volume_A3": 21.4, "from_the_nearest_Mo_site_A": 1.34, "Bader_charge_e": -0.14}, "emptiest_Mo_site_before_it_was_emptied": {"height_A": 1.27, "neighbours_A": {"Mo": [2.54, 2.6, 2.6, 2.67, 2.67, 2.73, 2.73, 2.96, 3.15, 3.15, 3.22, 3.3]}, "next_atom_beyond_those_A": 4.05, "Voronoi_volume_A3": 16.1}, "nearest_atom_to_that_site_now_A": 1.35, "Sn_to_that_A": 1.35, "over_the_lowest_form_eV": {"r²SCAN": 0.0}}, {"form": "B", "Sn": {"height_A": 1.66, "neighbours_A": {"Mo": [2.71, 2.73, 2.76, 2.78, 2.92, 2.98, 3.0, 3.0, 3.07, 3.16, 3.16, 3.22, 3.25]}, "next_atom_beyond_those_A": 4.33, "Voronoi_volume_A3": 18.3, "from_the_nearest_Mo_site_A": 0.11, "Bader_charge_e": -0.27}, "emptiest_Mo_site_before_it_was_emptied": {"height_A": 2.98, "neighbours_A": {"Mo": [2.67, 2.67, 2.67, 2.67, 2.73, 2.73, 2.81, 2.81, 3.02, 3.08, 3.12, 3.15, 3.15, 3.26]}, "next_atom_beyond_those_A": 4.37, "Voronoi_volume_A3": 15.4}, "nearest_atom_to_that_site_now_A": 2.46, "Sn_to_that_A": 2.77, "over_the_lowest_form_eV": {"r²SCAN": 2.1}}, {"form": "C", "Sn": {"height_A": 1.14, "neighbours_A": {"Mo": [2.66, 2.7, 2.7, 2.79, 2.81, 2.81, 2.81, 2.99, 3.12, 3.16, 3.22, 3.3]}, "next_atom_beyond_those_A": 3.9, "Voronoi_volume_A3": 17.6, "from_the_nearest_Mo_site_A": 0.19, "Bader_charge_e": -0.27}, "emptiest_Mo_site_before_it_was_emptied": {"height_A": 2.19, "neighbours_A": {"Mo": [2.6, 2.6, 2.69, 2.69, 2.84, 2.84, 2.95, 2.95, 3.04, 3.15, 3.15, 3.19, 3.26]}, "next_atom_beyond_those_A": 4.23, "Voronoi_volume_A3": 16.5}, "nearest_atom_to_that_site_now_A": 2.33, "Sn_to_that_A": 4.07, "over_the_lowest_form_eV": {"r²SCAN": 2.3}}, {"form": "D", "Sn": {"height_A": 2.81, "neighbours_A": {"Mo": [2.7, 2.8, 2.81, 2.83, 2.85, 2.85, 2.89, 2.94, 3.01, 3.05, 3.24, 3.32, 3.48]}, "next_atom_beyond_those_A": 3.97, "Voronoi_volume_A3": 18.4, "from_the_nearest_Mo_site_A": 0.37, "Bader_charge_e": -0.24}, "emptiest_Mo_site_before_it_was_emptied": {"height_A": 1.61, "neighbours_A": {"Mo": [2.63, 2.63, 2.71, 2.71, 2.81, 2.81, 2.87, 2.87, 3.04, 3.15, 3.15, 3.2, 3.21, 3.22]}, "next_atom_beyond_those_A": 4.3, "Voronoi_volume_A3": 16.0}, "nearest_atom_to_that_site_now_A": 2.46, "Sn_to_that_A": 2.46, "over_the_lowest_form_eV": {"r²SCAN": 2.47}}, {"form": "E", "Sn": {"height_A": 1.53, "neighbours_A": {"Mo": [2.71, 2.75, 2.75, 2.8, 2.87, 2.95, 2.99, 3.02, 3.05, 3.13, 3.18, 3.34, 3.39]}, "next_atom_beyond_those_A": 4.16, "Voronoi_volume_A3": 18.0, "from_the_nearest_Mo_site_A": 0.21, "Bader_charge_e": -0.29}, "emptiest_Mo_site_before_it_was_emptied": {"height_A": 1.61, "neighbours_A": {"Mo": [2.63, 2.63, 2.71, 2.71, 2.81, 2.81, 2.87, 2.87, 3.04, 3.15, 3.15, 3.2, 3.21, 3.22]}, "next_atom_beyond_those_A": 4.3, "Voronoi_volume_A3": 16.0}, "nearest_atom_to_that_site_now_A": 2.51, "Sn_to_that_A": 3.12, "over_the_lowest_form_eV": {"r²SCAN": 2.65}}], "lowest_form_over_the_lowest_state_of_Sn_here_eV": {"r²SCAN": 1.02, "PBEsol": 0.9, "RPBE": 0.84}, "main_hops": [{"hop": 1, "between_forms": ["one that isn't listed", "one that isn't listed"], "atoms_that_move_A": [["Sn", 3.17]], "Sn_at_the_top": {"height_A": 0.64, "neighbours_A": {"Mo": [2.46, 2.63, 2.66, 2.69, 2.96, 2.96, 2.99, 3.04]}, "next_atom_beyond_those_A": 3.59, "Voronoi_volume_A3": 19.6, "Bader_charge_e": -0.32}, "top_over_the_lowest_form_eV": {"r²SCAN": 2.28}}, {"hop": 2, "between_forms": ["one that isn't listed", "C"], "atoms_that_move_A": [["Mo", 2.21]], "Mo_at_the_top": {"height_A": 1.35, "neighbours_A": {"Mo": [2.51, 2.54, 2.73, 2.79, 2.81, 2.82, 2.94, 2.95]}, "next_atom_beyond_those_A": 3.22, "Voronoi_volume_A3": 18.9, "Bader_charge_e": -0.01}, "top": "Its higher end, as no barrier was found between the two.", "top_over_the_lowest_form_eV": {"r²SCAN": 2.29}}, {"hop": 3, "between_forms": ["A", "C"], "atoms_that_move_A": [["Mo", 2.44], ["Sn", 1.18]], "Sn_at_the_top": {"height_A": 1.12, "neighbours_A": {"Mo": [2.66, 2.7, 2.72, 2.75, 2.8, 2.83, 2.84, 3.01, 3.11, 3.18, 3.23, 3.28]}, "next_atom_beyond_those_A": 3.87, "Voronoi_volume_A3": 17.6, "Bader_charge_e": -0.27}, "top_over_its_two_ends_eV": {"r²SCAN": [2.31, 0.02]}, "top_over_the_lowest_form_eV": {"r²SCAN": 2.31}}, {"hop": 4, "between_forms": ["B", "D"], "atoms_that_move_A": [["Sn", 2.41]], "Sn_at_the_top": {"height_A": 2.3, "neighbours_A": {"Mo": [2.63, 2.68, 2.7, 2.72, 2.79, 2.81]}, "next_atom_beyond_those_A": 3.13, "Voronoi_volume_A3": 19.9, "Bader_charge_e": -0.15}, "top_over_its_two_ends_eV": {"r²SCAN": [0.89, 0.51]}, "top_over_the_lowest_form_eV": {"r²SCAN": 2.98}}, {"hop": 5, "between_forms": ["one that isn't listed", "E"], "atoms_that_move_A": [["Mo", 2.64]], "Mo_at_the_top": {"height_A": 2.58, "neighbours_A": {"Mo": [2.56, 2.58, 2.7, 2.78, 2.82, 3.0, 3.02, 3.17]}, "next_atom_beyond_those_A": 3.29, "Voronoi_volume_A3": 19.8, "Bader_charge_e": 0.12}, "top_over_the_lowest_form_eV": {"r²SCAN": 3.74}}, {"hop": 6, "between_forms": ["E", "B"], "atoms_that_move_A": [["Mo", 2.86]], "Mo_at_the_top": {"height_A": 2.31, "neighbours_A": {"Mo": [2.6, 2.61, 2.63, 2.64, 2.74, 3.11, 3.12], "Sn": [2.86]}, "next_atom_beyond_those_A": 3.41, "Voronoi_volume_A3": 19.3, "Bader_charge_e": 0.07}, "top_over_its_two_ends_eV": {"r²SCAN": [1.14, 1.69]}, "top_over_the_lowest_form_eV": {"r²SCAN": 3.79}}], "lowest_route_along_[001]": {"hops_in_a_repeat": 7, "repeat_A": {"[001]": 3.15, "[1-50]": 0.0}, "highest_hop": 3, "migration_barrier_eV": {"r²SCAN": 2.31, "PBEsol": 2.42, "RPBE": 2.26}}, "lowest_route_along_[1-50]": {"hops_in_a_repeat": 17, "repeat_A": {"[001]": 1.58, "[1-50]": 8.03}, "highest_hop": 6, "migration_barrier_eV": {"r²SCAN": 3.79, "PBEsol": 3.8, "RPBE": 3.56}}}, {"defect": "Sn as an interstitial, or on a site beside an interstitial Mo atom", "searched": {"PET-MAD": {"starts": 183, "forms": 38, "paths": 1727}, "r²SCAN": {"forms": 12, "paths": 9, "further_tops_looked_at": 17}}, "forms": [{"form": "A", "Sn": {"height_A": 0.01, "neighbours_A": {"Mo": [3.0, 3.01, 3.01, 3.01, 3.03, 3.03, 3.05, 3.06, 3.11, 3.15, 3.15, 3.15, 3.43, 3.61, 3.7]}, "next_atom_beyond_those_A": 4.39, "Voronoi_volume_A3": 20.5, "from_the_nearest_Mo_site_A": 0.24, "Bader_charge_e": -0.21}, "Mo_atom_farthest_off_a_site": {"height_A": 0.22, "neighbours_A": {"Mo": [2.44, 2.53, 2.54, 2.57, 2.58, 2.66, 2.66, 2.72]}, "next_atom_beyond_those_A": 3.22, "Voronoi_volume_A3": 14.6, "from_the_nearest_Mo_site_A": 2.02}, "Sn_to_that_A": 4.92, "host_atoms_well_off_their_sites": 1, "over_the_lowest_form_eV": {"r²SCAN": 0.0}}, {"form": "B", "Sn": {"height_A": 0.0, "neighbours_A": {"Mo": [2.81, 2.81, 2.96, 2.96, 3.01, 3.01, 3.11, 3.12, 3.12, 3.12, 3.13, 3.14]}, "next_atom_beyond_those_A": 3.53, "Voronoi_volume_A3": 19.8, "from_the_nearest_Mo_site_A": 0.29, "Bader_charge_e": -0.15}, "Mo_atom_farthest_off_a_site": {"height_A": 0.01, "neighbours_A": {"Mo": [2.46, 2.47, 2.48, 2.49, 2.73, 2.74, 2.77, 2.77]}, "next_atom_beyond_those_A": 3.41, "Voronoi_volume_A3": 15.0, "from_the_nearest_Mo_site_A": 2.05}, "Sn_to_that_A": 4.83, "host_atoms_well_off_their_sites": 1, "over_the_lowest_form_eV": {"r²SCAN": 0.08}}, {"form": "C", "Sn": {"height_A": 0.01, "neighbours_A": {"Mo": [2.57, 2.71, 2.72, 2.82, 2.94, 2.95, 2.99, 3.07, 3.09]}, "next_atom_beyond_those_A": 3.53, "Voronoi_volume_A3": 18.7, "from_the_nearest_Mo_site_A": 0.53, "Bader_charge_e": -0.27}, "Mo_atom_farthest_off_a_site": {"height_A": 0.01, "neighbours_A": {"Mo": [2.48, 2.49, 2.54, 2.69, 2.7, 2.73, 2.73], "Sn": [2.57]}, "next_atom_beyond_those_A": 3.38, "Voronoi_volume_A3": 15.2, "from_the_nearest_Mo_site_A": 2.08}, "Sn_to_that_A": 2.57, "host_atoms_well_off_their_sites": 1, "over_the_lowest_form_eV": {"r²SCAN": 0.23}}, {"form": "D", "Sn": {"height_A": 0.04, "neighbours_A": {"Mo": [2.72, 2.84, 2.84, 2.93, 2.95, 3.05, 3.05, 3.12, 3.14, 3.27, 3.3, 3.38, 3.45]}, "next_atom_beyond_those_A": 3.59, "Voronoi_volume_A3": 19.7, "from_the_nearest_Mo_site_A": 0.25, "Bader_charge_e": -0.17}, "Mo_atom_farthest_off_a_site": {"height_A": 0.17, "neighbours_A": {"Mo": [2.46, 2.48, 2.51, 2.53, 2.69, 2.71, 2.74], "Sn": [2.72]}, "next_atom_beyond_those_A": 3.11, "Voronoi_volume_A3": 14.8, "from_the_nearest_Mo_site_A": 2.11}, "Sn_to_that_A": 2.72, "host_atoms_well_off_their_sites": 1, "over_the_lowest_form_eV": {"r²SCAN": 0.36}}, {"form": "E", "Sn": {"height_A": 0.0, "neighbours_A": {"Mo": [2.58, 2.58, 2.6, 2.6, 2.77, 2.78, 2.78, 2.78]}, "next_atom_beyond_those_A": 3.47, "Voronoi_volume_A3": 16.3, "from_the_nearest_Mo_site_A": 2.04, "Bader_charge_e": -0.45}, "over_the_lowest_form_eV": {"r²SCAN": 0.36}}, {"form": "F", "Sn": {"height_A": 1.54, "neighbours_A": {"Mo": [2.79, 2.8, 2.82, 2.83, 2.92, 2.92, 2.92, 2.99, 3.0, 3.15, 3.15, 3.15, 3.25, 3.39]}, "next_atom_beyond_those_A": 4.35, "Voronoi_volume_A3": 17.7, "from_the_nearest_Mo_site_A": 0.23, "Bader_charge_e": -0.28}, "Mo_atom_farthest_off_a_site": {"height_A": 0.25, "neighbours_A": {"Mo": [2.42, 2.52, 2.55, 2.55, 2.62, 2.62, 2.74, 2.75]}, "next_atom_beyond_those_A": 3.19, "Voronoi_volume_A3": 14.8, "from_the_nearest_Mo_site_A": 1.99}, "Sn_to_that_A": 4.77, "host_atoms_well_off_their_sites": 1, "over_the_lowest_form_eV": {"r²SCAN": 0.74}}, {"form": "G", "Sn": {"height_A": 0.34, "neighbours_A": {"Mo": [2.66, 2.73, 2.88, 2.93, 2.96, 2.97, 3.01, 3.06, 3.16, 3.28]}, "next_atom_beyond_those_A": 3.43, "Voronoi_volume_A3": 20.3, "from_the_nearest_Mo_site_A": 0.45, "Bader_charge_e": -0.28}, "Mo_atom_farthest_off_a_site": {"height_A": 0.18, "neighbours_A": {"Mo": [2.47, 2.6, 2.62, 2.64, 2.64, 2.69, 2.76, 2.92, 3.14], "Sn": [2.66]}, "next_atom_beyond_those_A": 3.68, "Voronoi_volume_A3": 15.1, "from_the_nearest_Mo_site_A": 2.07}, "Sn_to_that_A": 2.66, "host_atoms_well_off_their_sites": 2, "over_the_lowest_form_eV": {"r²SCAN": 3.34}}], "lowest_form_over_the_lowest_state_of_Sn_here_eV": {"r²SCAN": 1.63, "PBEsol": 1.64, "RPBE": 1.52}, "main_hops": [{"hop": 1, "between_forms": ["C", "E"], "atoms_that_move_A": [["Sn", 1.84], ["Mo", 1.62]], "Sn_at_the_top": {"height_A": 0.0, "neighbours_A": {"Mo": [2.53, 2.53, 2.65, 2.65, 2.99, 2.99, 3.08, 3.08, 3.26, 3.27]}, "next_atom_beyond_those_A": 3.8, "Voronoi_volume_A3": 18.3, "Bader_charge_e": -0.3}, "top_over_its_two_ends_eV": {"r²SCAN": [0.95, 0.81]}, "top_over_the_lowest_form_eV": {"r²SCAN": 1.18}}, {"hop": 2, "between_forms": ["D", "D"], "atoms_that_move_A": [["Mo", 2.59], ["Mo", 2.59]], "Mo_at_the_top": {"height_A": 0.44, "neighbours_A": {"Mo": [2.43, 2.44, 2.45, 2.52, 2.76, 2.78, 2.94, 2.98], "Sn": [2.77]}, "next_atom_beyond_those_A": 3.19, "Voronoi_volume_A3": 15.2, "Bader_charge_e": -0.18}, "top_over_its_two_ends_eV": {"r²SCAN": [1.32, 1.32]}, "top_over_the_lowest_form_eV": {"r²SCAN": 1.69}}, {"hop": 3, "between_forms": ["F", "G"], "atoms_that_move_A": [["Sn", 2.43], ["Mo", 2.22], ["Mo", 1.09], ["Mo", 0.82]], "Sn_at_the_top": {"height_A": 0.98, "neighbours_A": {"Mo": [2.68, 2.69, 2.75, 2.78, 2.8, 2.82, 2.89]}, "next_atom_beyond_those_A": 3.35, "Voronoi_volume_A3": 20.2, "Bader_charge_e": -0.22}, "top_over_its_two_ends_eV": {"r²SCAN": [3.02, 0.42]}, "top_over_the_lowest_form_eV": {"r²SCAN": 3.76}}], "lowest_route_along_[001]": {"hops_in_a_repeat": 5, "repeat_A": {"[001]": 3.15, "[1-50]": 0.0}, "highest_hop": 2, "migration_barrier_eV": {"r²SCAN": 1.69, "PBEsol": 1.56, "RPBE": 1.54}}, "lowest_route_along_[1-50]": {"hops_in_a_repeat": 6, "repeat_A": {"[001]": 4.73, "[1-50]": 8.03}, "highest_hop": 3, "migration_barrier_eV": {"r²SCAN": 3.76, "PBEsol": 3.75, "RPBE": 3.46}}}], "result": {"in the perfect crystal": {"carried_in_r²SCAN_by": "Sn in place of Mo, with one Mo vacancy", "activation_energy_eV": {"r²SCAN": 4.16, "PBEsol": 3.99, "RPBE": 3.71}}, "along [001]": {"carried_in_r²SCAN_by": "Sn as an interstitial, or on a site beside an interstitial Mo atom", "activation_energy_eV": {"r²SCAN": 3.32, "PBEsol": 3.2, "RPBE": 3.06}}, "along [1-50]": {"carried_in_r²SCAN_by": "Sn in place of Mo, with one Mo vacancy", "activation_energy_eV": {"r²SCAN": 4.81, "PBEsol": 4.7, "RPBE": 4.4}}, "segregation_energy_eV_negative_if_bound": {"r²SCAN": -1.18, "PBEsol": -1.18, "RPBE": -1.18}, "easiest_top_over_the_lowest_state_in_the_perfect_crystal_eV": {"r²SCAN": 2.14, "PBEsol": 2.02, "RPBE": 1.88}, "easiest_direction_less_the_perfect_crystal_eV": {"r²SCAN": -0.84, "PBEsol": -0.79, "RPBE": -0.65}, "agreement": "The methods agree on the sign. In r²SCAN, PBEsol and RPBE the activation energy is lower along the boundary. They span 0.19 eV, or 23% of the largest.", "with_the_segregation_energy_counted": {"about": "That difference plus the segregation energy is the change in the activation energy of the flux of Sn, while it's dilute and in equilibrium with the perfect crystal. A strongly bound one soon fills its sites, and then gains less.", "easiest_direction_less_the_perfect_crystal_eV": {"r²SCAN": -2.02, "PBEsol": -1.97, "RPBE": -1.83}, "agreement": "The methods agree on the sign. In r²SCAN, PBEsol and RPBE that flux has a lower activation energy along the boundary. They span 0.19 eV, or 9% of the largest."}, "log10_rates": {"about": "The common logarithm of (kT/h) exp(−E/kT), per second, with that activation energy as E. The prefactor is assumed, and entropies and correlation are left out, so it may be off by a few powers of ten.", "at_100_C": {"easiest direction": {"r²SCAN": -31.9, "PBEsol": -30.3, "RPBE": -28.4, "spread": 3.5}, "perfect crystal": {"r²SCAN": -43.3, "PBEsol": -41.0, "RPBE": -37.2, "spread": 6.1}}, "at_400_C": {"easiest direction": {"r²SCAN": -11.7, "PBEsol": -10.8, "RPBE": -9.8, "spread": 1.9}, "perfect crystal": {"r²SCAN": -18.0, "PBEsol": -16.7, "RPBE": -14.6, "spread": 3.4}}}}, "structures": {"of": "Sn as an interstitial, or on a site beside an interstitial Mo atom, at the boundary, relaxed in r²SCAN", "cell_A": [[4.7262, 8.0329, 0.0], [-4.7262, 8.0329, 0.0], [0.0, 0.0, 26.3832]], "boundary_at_z_A": 13.19, "symbols": "Mo Mo Mo Mo Mo Mo Mo Mo Mo Mo Mo Mo Mo Mo Mo Mo Mo Mo Mo Mo Mo Mo Mo Mo Mo Mo Mo Mo Mo Mo Mo Mo Mo Mo Mo Mo Mo Mo Mo Mo Mo Mo Mo Mo Mo Mo Mo Mo Mo Mo Mo Mo Mo Mo Mo Mo Mo Mo Mo Mo Mo Mo Mo Mo Mo Mo Mo Mo Mo Mo Mo Mo Mo Mo Mo Mo Mo Mo Mo Mo Mo Mo Mo Mo Mo Mo Mo Mo Mo Mo Mo Mo Mo Mo Mo Mo Mo Mo Mo Mo Mo Mo Mo Mo Mo Mo Mo Mo Mo Mo Mo Mo Mo Mo Mo Mo Mo Mo Mo Mo Mo Mo Mo Mo Mo Mo Sn", "lowest_form_A": [[0.0, 6.82, 0.0], [1.58, 1.94, 0.0], [0.0, 3.78, 1.27], [0.0, 0.58, 1.61], [0.0, 0.58, 24.78], [0.0, 3.78, 25.11], [-1.58, 14.86, 0.0], [0.0, 9.97, 0.0], [-1.58, 11.81, 1.27], [-1.58, 8.61, 1.61], [-1.58, 8.61, 24.78], [-1.58, 11.81, 25.11], [1.58, 14.86, 0.0], [3.15, 9.97, 0.0], [1.58, 11.81, 1.27], [1.58, 8.61, 1.61], [1.58, 8.61, 24.78], [1.58, 11.81, 25.11], [1.58, 5.63, 2.16], [1.58, 2.44, 2.95], [-0.0, 7.39, 3.41], [0.0, 4.33, 4.13], [0.0, 1.2, 4.69], [1.58, 6.16, 5.28], [1.58, 3.06, 5.92], [1.57, -0.03, 6.53], [0.0, 4.92, 7.14], [-0.0, 1.81, 7.76], [1.57, 6.76, 8.38], [1.57, 3.64, 8.93], [1.57, 0.55, 9.62], [0.0, 5.53, 10.16], [-3.16, 2.84, 13.41], [1.57, 7.41, 11.5], [1.57, 4.26, 11.88], [4.67, 4.42, 14.63], [0.01, 6.06, 13.18], [1.58, 4.32, 14.53], [1.58, 7.57, 14.77], [-0.02, 2.48, 15.56], [0.03, 5.67, 16.22], [1.58, 0.67, 16.73], [1.58, 3.74, 17.44], [1.58, 6.87, 18.0], [0.01, 1.9, 18.62], [0.01, 5.01, 19.24], [1.58, 0.05, 19.85], [1.58, 3.13, 20.45], [1.58, 6.22, 21.11], [0.0, 1.25, 21.69], [0.0, 4.38, 22.26], [0.0, 7.42, 22.97], [1.58, 2.47, 23.43], [1.58, 5.64, 24.23], [-0.0, 13.66, 2.15], [0.0, 10.48, 2.95], [-1.58, 15.42, 3.41], [-1.58, 12.36, 4.13], [-1.58, 9.23, 4.69], [-0.0, 14.19, 5.27], [-0.0, 11.09, 5.93], [-0.0, 8.0, 6.52], [-1.58, 12.95, 7.14], [-1.58, 9.84, 7.76], [-0.0, 14.79, 8.36], [-0.01, 11.68, 8.92], [-0.01, 8.6, 9.62], [-1.58, 13.57, 10.16], [-1.58, 10.41, 10.82], [0.01, 15.4, 11.47], [-0.06, 12.29, 11.85], [-0.15, 9.1, 12.82], [-1.58, 14.09, 13.18], [1.58, 14.09, 13.19], [-0.01, 15.55, 14.83], [-1.54, 10.51, 15.56], [-1.6, 13.71, 16.22], [-0.01, 8.69, 16.76], [-0.02, 11.8, 17.5], [-0.0, 14.9, 18.02], [-1.58, 9.94, 18.62], [-1.58, 13.04, 19.24], [-0.0, 8.08, 19.86], [-0.0, 11.16, 20.47], [0.0, 14.25, 21.11], [-1.58, 9.28, 21.69], [-1.57, 12.41, 22.26], [-1.57, 15.46, 22.97], [0.0, 10.5, 23.43], [0.0, 13.67, 24.23], [3.15, 13.66, 2.15], [3.15, 10.48, 2.95], [1.58, 15.43, 3.42], [1.58, 12.36, 4.12], [1.58, 9.23, 4.69], [3.15, 14.19, 5.27], [3.15, 11.09, 5.93], [3.15, 8.0, 6.52], [1.57, 12.95, 7.13], [1.57, 9.84, 7.75], [3.15, 14.79, 8.35], [3.15, 11.68, 8.92], [3.16, 8.6, 9.62], [1.57, 13.54, 10.16], [1.57, 10.4, 10.73], [3.13, 15.4, 11.47], [3.2, 12.29, 11.85], [3.29, 9.11, 12.83], [-0.0, 2.38, 10.82], [3.21, 12.45, 14.62], [3.16, 15.54, 14.83], [1.58, 10.52, 15.82], [1.58, 13.7, 16.26], [3.17, 8.69, 16.76], [3.18, 11.8, 17.5], [3.16, 14.9, 18.02], [1.58, 9.93, 18.68], [1.58, 13.05, 19.26], [3.16, 8.08, 19.86], [3.16, 11.16, 20.47], [3.15, 14.25, 21.11], [1.58, 9.28, 21.7], [1.58, 12.41, 22.26], [1.58, 15.46, 22.97], [3.15, 10.51, 23.43], [3.15, 13.67, 24.23], [1.58, 17.52, 13.21]], "top_of_the_easiest_route_A": [[0.0, 6.82, 0.0], [1.58, 1.94, 0.0], [0.0, 3.78, 1.27], [0.0, 0.58, 1.61], [0.0, 0.58, 24.78], [0.0, 3.78, 25.11], [-1.58, 14.86, 0.0], [0.0, 9.97, 0.0], [-1.58, 11.81, 1.27], [-1.58, 8.61, 1.61], [-1.58, 8.61, 24.78], [-1.58, 11.81, 25.11], [1.58, 14.86, 0.0], [3.15, 9.97, 0.0], [1.58, 11.81, 1.27], [1.58, 8.61, 1.61], [1.58, 8.61, 24.78], [1.58, 11.81, 25.11], [1.58, 5.62, 2.16], [1.58, 2.44, 2.96], [0.0, 7.38, 3.42], [0.0, 4.32, 4.15], [0.0, 1.18, 4.7], [1.58, 6.13, 5.29], [1.58, 3.05, 5.97], [1.58, -0.06, 6.52], [0.01, 4.88, 7.19], [0.0, 1.78, 7.74], [1.58, 6.72, 8.43], [1.58, 3.62, 9.06], [1.58, 0.51, 9.57], [0.02, 5.47, 10.27], [-0.1, 2.23, 10.72], [1.58, 7.48, 11.57], [0.35, 3.51, 12.75], [2.8, 3.52, 12.75], [-0.01, 6.24, 13.17], [1.58, 4.6, 14.66], [1.58, 7.61, 14.82], [-0.01, 2.53, 15.54], [-0.02, 5.72, 16.25], [1.58, 0.72, 16.72], [1.58, 3.77, 17.45], [1.58, 6.91, 18.01], [0.0, 1.92, 18.61], [0.0, 5.02, 19.23], [1.58, 0.06, 19.84], [1.58, 3.14, 20.45], [1.58, 6.23, 21.1], [0.0, 1.26, 21.68], [0.0, 4.39, 22.24], [0.0, 7.43, 22.96], [1.58, 2.48, 23.43], [1.58, 5.64, 24.22], [-0.0, 13.65, 2.17], [-0.0, 10.47, 2.96], [-1.58, 15.42, 3.42], [-1.58, 12.35, 4.15], [-1.58, 9.21, 4.7], [-0.0, 14.17, 5.29], [0.0, 11.07, 5.95], [0.0, 7.96, 6.53], [-1.58, 12.92, 7.19], [-1.58, 9.82, 7.74], [-0.02, 14.76, 8.37], [0.0, 11.65, 8.97], [0.02, 8.55, 9.6], [-1.6, 13.51, 10.26], [-1.48, 10.26, 10.72], [-0.03, 15.42, 11.44], [0.19, 12.31, 11.84], [-0.02, 9.4, 13.39], [-1.56, 14.27, 13.17], [0.01, 12.46, 14.5], [-0.03, 15.56, 14.91], [-1.56, 10.56, 15.54], [-1.55, 13.75, 16.25], [0.0, 8.76, 16.72], [0.0, 11.8, 17.42], [0.01, 14.92, 18.01], [-1.57, 9.96, 18.61], [-1.57, 13.05, 19.23], [0.0, 8.1, 19.84], [0.0, 11.18, 20.44], [0.0, 14.26, 21.1], [-1.57, 9.3, 21.68], [-1.57, 12.42, 22.24], [-1.57, 15.47, 22.96], [0.0, 10.51, 23.42], [0.0, 13.67, 24.22], [3.15, 13.65, 2.17], [3.15, 10.47, 2.96], [1.58, 15.42, 3.41], [1.58, 12.35, 4.13], [1.58, 9.22, 4.7], [3.15, 14.17, 5.29], [3.15, 11.07, 5.95], [3.15, 7.96, 6.53], [1.58, 12.92, 7.14], [1.58, 9.82, 7.77], [3.17, 14.76, 8.37], [3.15, 11.65, 8.97], [3.13, 8.55, 9.6], [1.58, 13.58, 10.11], [1.58, 10.3, 10.84], [3.19, 15.42, 11.44], [2.96, 12.3, 11.85], [3.17, 9.41, 13.4], [1.58, 14.23, 13.2], [3.15, 12.46, 14.51], [3.19, 15.56, 14.9], [1.58, 10.58, 15.44], [1.58, 13.69, 16.23], [3.15, 8.76, 16.71], [3.16, 11.8, 17.42], [3.14, 14.92, 18.01], [1.58, 9.96, 18.58], [1.58, 13.05, 19.24], [3.15, 8.1, 19.84], [3.15, 11.18, 20.44], [3.15, 14.26, 21.1], [1.58, 9.3, 21.68], [1.58, 12.42, 22.25], [1.58, 15.46, 22.96], [3.15, 10.51, 23.42], [3.15, 13.67, 24.22], [1.58, 1.06, 13.17]]}, "run_times": ["search for forms and paths on the learned potential PET-MAD, 28 runs (125 to 129 atoms): 2 to 3,852 s each on 8 vCPUs (AMD EPYC, AMD EPYC 9755).", "search for forms and paths on the learned potential PET-MAD, 2 runs (125 to 127 atoms): 876 to 7,740 s each on 16 vCPUs (AMD EPYC 9755, Intel Xeon 6975P-C).", "force constants on the learned potential PET-MAD, from which DFT's optimiser starts, 21 runs (125 to 127 atoms): 40 to 241 s each on 8 vCPUs (AMD EPYC 9755).", "r²SCAN relaxations of forms, paths and saddles in the DFT code, 27 runs (125 to 127 atoms): 12 to 147 s each on one H100.", "r²SCAN single point, with a search for lower electronic states, in the DFT code, 27 runs (125 to 128 atoms): 33 to 54 s each on one H100.", "PBEsol stresses of the perfect crystal, for its lattice, in the DFT code (1 atoms): 5 s on 16 vCPUs (AMD EPYC).", "PBEsol single point, with a search for lower electronic states, in the DFT code, 12 runs (125 to 128 atoms): 20 to 34 s each on one H100.", "RPBE stresses of the perfect crystal, for its lattice, in the DFT code (1 atoms): 4 s on 16 vCPUs (AMD EPYC).", "RPBE single point, with a search for lower electronic states, in the DFT code, 12 runs (125 to 128 atoms): 15 to 33 s each on one H100.", "r²SCAN single point, with a search for lower electronic states, in the DFT code (126 atoms): 46 s on one H200.", "PBEsol single point, with a search for lower electronic states, in the DFT code (126 atoms): 20 s on one H200.", "RPBE single point, with a search for lower electronic states, in the DFT code (126 atoms): 19 s on one H200.", "r²SCAN relaxations of forms, paths and saddles in the DFT code, 5 runs (127 to 128 atoms): 363 to 1,243 s each on 8 vCPUs (AMD EPYC 9755).", "r²SCAN single point, with a search for lower electronic states, in the DFT code (128 atoms): 265 s on 16 vCPUs (AMD EPYC).", "PBEsol single point, with a search for lower electronic states, in the DFT code (128 atoms): 143 s on 16 vCPUs (AMD EPYC).", "RPBE single point, with a search for lower electronic states, in the DFT code (128 atoms): 108 s on 16 vCPUs (AMD EPYC)."]}